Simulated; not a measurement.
{"formula": "CuRhSe4", "space_group": "C2/m", "property": "band gap", "method": {"name": "HSE06, without phonons or spin–orbit coupling", "program": "dft", "known_error": "In our tests HSE06 closed several narrow gaps, of up to 0.3 eV, and an optical one of 0.75 eV. A zero can also be false where the real crystal has a lower symmetry."}, "notes": ["The calculation keeps the crystal's symmetry, so it could miss a gap that needs orbitals or charges to order, or atoms to pair.", "The remaining notes are on the crystal's structure and ground state.", "r²SCAN puts Cu's and Ag's filled d levels too high, so such a compound's gap is typically 0.6 to 1.1 eV too narrow, and can close."], "caution": "The crystal's structure or ground state is in some doubt; see the notes after the results.", "values": {"band_gap_eV": 0.0}, "structure": {"cell": {"a": 11.587, "b": 3.704, "c": 6.598, "beta": 123.6}, "sites": [["Cu", "2a", 0, 0, 0], ["Rh", "2d", 0, 0.5, 0.5], ["Se", "4i", 0.1154, 0, 0.4221], ["Se", "4i", 0.3471, 0, 0.057]], "relaxed_in": "r²SCAN", "starting_structure": "a calculated one from the Alexandria database"}, "ground_state": {"method": "r²SCAN", "program": "dft", "energy_above_hull_meV_per_atom": 90, "band_gap_eV": 0.0, "magnetic_order": "none"}, "notes_on_the_results": {"notes": ["The valence and conduction bands overlap, by at least 0.65 eV.", "The remaining notes are on the crystal's structure and ground state.", "Another structure of this formula, one from Alexandria in space group P2/m, lies 83 meV per atom below the crystal."]}, "run_times": {"this_property": ["HSE06 single point with band energies (6 atoms, 135 k-points, bands at 13 k-points): 27 s on 16 vCPUs (Intel Xeon).", "HSE06 single point (6 atoms, 135 k-points): 16 s on 16 vCPUs (Intel Xeon).", "Together these used 11 vCPU-minutes."]}}